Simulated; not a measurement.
{"formula": "K(O2)F2", "space_group": "C2/m", "property": "a calculation that gave no result", "of": {"calculation": "magnetocrystalline anisotropy", "settings": {"functional": "r2SCAN", "self-consistent": false}}, "method": {"name": "magnetocrystalline anisotropy, for the crystal as relaxed in r²SCAN+rVV10", "program": "dft"}, "notes": ["The remaining notes are on the crystal's structure and ground state.", "Where the moments lie on non-metals, the gap in r²SCAN+rVV10 can be far narrower than a hybrid functional's.", "r²SCAN+rVV10 can choose the wrong magnetic order, or give one to a crystal that really has none."], "structure": {"cell": {"a": 6.445, "b": 4.005, "c": 6.297, "beta": 79.12}, "sites": [["K", "2a", 0, 0, 0], ["O", "4i", 0.409, 0, 0.507], ["F", "4i", 0.302, 0, 0.2189]], "relaxed_in": "r²SCAN+rVV10", "starting_structure": "a calculated one from the Alexandria database"}, "ground_state": {"method": "r²SCAN+rVV10", "program": "dft", "energy_above_hull_meV_per_atom": 54, "magnetic_order": "antiferromagnetic"}, "notes_on_the_results": {"notes": ["The anisotropy is not settled, since second variation couldn't be solved, and self-consistent runs alone aren't made for an order of so low a symmetry. The finest k-mesh has 54 points, with a smearing of 0.05 eV."]}, "run_times": {"this_calculation": ["r²SCAN single point with force-theorem magnetic anisotropy, stopped by an error (10 atoms, 54 k-points, spin-polarised): 15 s on 16 vCPUs (Intel Xeon).", "r²SCAN single point (10 atoms, 54 k-points, spin-polarised): 12 s on 4 vCPUs (Intel Xeon).", "pymatgen, Ewald sums of magnetic dipoles: 1 s on 4 vCPUs (Intel Xeon).", "Together these used 4.9 vCPU-minutes."]}}